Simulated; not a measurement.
{"fragment": "SiCl2", "formula": "SiCl2", "covered_by": "Si*, 19 in the cell, or 16.2 a nm²", "face": "CoSi(100)", "about": "Part of a network of reactions for the thermal atomic layer deposition of CoSi on itself. The slab was cut from the crystal at rev-vdW-DF2's lattice (a = 4.419 Å), and is 7.5 Å thick, with its lowest 50% of atoms held and Co and Si outermost. In rev-vdW-DF2 it had the lowest surface energy, by only 1 to 3%, of 29 endings of 6 low-index faces that aren't polar, each in its smallest cell, at chemical potentials midway between those of the film's equilibria with its two neighbouring solids. In rev-vdW-DF2's tests of this slab with Cl, CO and an adatom, a finer k-mesh than the energies' moved an energy of adsorption by up to 0.008 eV (0.5%), a wider cell (where the site was the same) by 0.005 eV (0.3%), and more held layers by 0.01 eV (0.7%), where the percentages are of those energies' mean size. The clean slab has no moment in rev-vdW-DF2, but r²SCAN+rVV10 has a magnetic state that is 20 meV an atom lower, which isn't used.", "method": "Plane-wave PAW DFT in our DFT code. rev-vdW-DF2 made the structures and vibrations, from starts that learned potentials proposed, and r²SCAN+rVV10, optB88-vdW and RPBE are single points on those structures. optB88-vdW is close kin to rev-vdW-DF2, so their agreement shows little. RPBE has no dispersion, so it binds large fragments too weakly, to the slab and to each other. A star marks what is adsorbed. Energies are electronic, with no zero-point energy unless they say so. PET-MAD ran with D3 dispersion. The slab is Co48Si48, with its lowest 48 atoms held, in a cell of 1.17 nm² by 25 Å, with a dipole correction. Its k-mesh is 2×2 shifted for structures and 3×3 for energies, which are extrapolated from a Gaussian smearing of 0.2 eV. Each energy had a search for lower electronic states. rev-vdW-DF2's also tested for a magnet, and the other methods have spin only where it found one. In a bond or a structure the slab's atoms are marked (s) and the layer's (l), and z is from the slab's highest atom under the layer alone. Atoms count as bonded within 1.22 times the sum of their covalent radii plus 0.1 Å, and hollows of different stacking aren't told apart. Wavenumbers are with the slab held still, so by the reduced mass the stretch of a bond to one of its atoms is too low, by up to about half where that atom is much the lighter. The layer is held still too, so the stretch of a heavy atom's bond to one of its light atoms can be several times too low. The layer serves as the surface. Its atoms stay near their places in the lowest arrangement found in which all touch the slab, and none of the slab's moves by over about 1.8 Å. Each energy is taken against that layer alone. Whatever the equation names is added to the whole layer. Whether such a layer would form, or last at a process's temperature, isn't tested here.", "the_layer_alone_in_rev-vdW-DF2": {"copies_by_their_bonds": {"Si to 1 Co and 1 Si": 6, "Si to 2 Co and 2 Si": 3, "Si to 1 Co": 3, "Si to 1 Si": 3, "Si to 2 Co and 3 Si": 2, "Si to 1 Co and 2 Si": 1, "Si to 2 Co and 1 Si": 1}, "contacts_of_bonding_length_between_copies": {"Si–Si": 30}}, "known_errors": ["Against 9 binding energies of H, O and small molecules on Ru, Rh and Ir, derived from measurements, the mean absolute error was 0.33 eV (29% of the mean size) in rev-vdW-DF2, 0.49 (43%) in r²SCAN+rVV10, 0.33 (29%) in optB88-vdW and 0.29 (25%) in RPBE. In rev-vdW-DF2, all of them were too strong. RPBE's error is mostly that of NH₃ and two alkanes, which it binds too weakly or not at all. In rev-vdW-DF2, 7 differences between them of over 0.2 eV (0.61 on average) were 25% off, and 100% had the right sign. So rev-vdW-DF2 missed our pass mark (0.2 eV and 25%, with differences under 50% off and 85% right in sign). Trends between faces are barely tested. No measured case had a halogen, a precursor or a large ligand, or was on Mo or a compound.", "That check is of clean faces. Among spectators only two values were checked, water's binding among O on Ru and CO's barrier to burning among O on Rh (with 0.44 of a layer, against the measured 0.5), and the mean absolute error was 0.18 eV (20% of the mean size) in rev-vdW-DF2, 0.33 (37%) in r²SCAN+rVV10, 0.18 (21%) in optB88-vdW and 0.27 (30%) in RPBE. These are too few for a pass.", "A lower arrangement may exist. A fragment that is no step's reactant has seldom had such a start.", "Of 161 random states and tops on covered faces, a search twice as long from another seed found one lower by over 0.1 eV for 29 (18%), by 1.12 eV at most, and only a higher one for 25. It found one for 1 of the 2 that had none.", "In 14 random cases with no spin in the narrower cells, VASP's r²SCAN+rVV10 gave the saddles' heights over their two ends within 0.008 eV of this program's on average (1.0% of their mean size), and 0.04 eV at worst."], "search": "The learned potential PET-MAD relaxed 112 starts, and then 64 changes to the lowest. Another learned potential relaxed the lowest again, with more starts. DFT relaxed 3 of the proposed structures.", "reaction": "SiCl2(g) → SiCl2*", "its_energy_eV": {"covered": {"r²SCAN+rVV10": -3.49, "optB88-vdW": -3.16, "RPBE": -2.39, "signs": "agree"}, "clean": {"rev-vdW-DF2": -2.42, "r²SCAN+rVV10": -2.89, "optB88-vdW": -2.29, "RPBE": -1.55}}, "rise_from_the_clean_face_eV": {"r²SCAN+rVV10": -0.6, "optB88-vdW": -0.87, "RPBE": -0.84, "signs": "agree"}, "in_rev-vdW-DF2": {"bonded": "Si to 2 Si", "bonded_on_the_clean_face": "Cl to 1 Co; Si to 2 Co and 1 Si", "bonds_to_the_slab_Å": {"Si2–Si(l)": [2.36, 2.39]}, "own_bonds_Å": {"Cl1–Si2": 2.08, "Si2–Cl3": 2.08}, "bader_charge_e": -0.1, "bader_charges_e": {"Cl1": -0.73, "Si2": 1.37, "Cl3": -0.73}, "work_function_eV": {"the_layer_alone": 4.51, "with_it": 4.94}, "wavenumbers_cm-1": "30 68 73 111 117 224 323 498 522", "structure_Å": "Cl1 0.00 0.00 5.39; Si2 -0.07 -1.60 4.07; Cl3 -0.70 -3.27 5.15; Si(l) 1.85 -1.85 2.73; Si(l) -1.55 -1.16 2.25"}, "doubts": ["Some of these results are doubtful; see the notes after them."], "notes_on_the_results": {"doubts": ["SiCl2* moves distant atoms of the slab or the layer by up to 1.23 Å, so its energy may include a change of the face itself.", "The layer itself may not last. In rev-vdW-DF2 a structure of it in which a copy rose out of contact with the slab lay 0.44 eV lower, and was set aside."]}, "run_times": ["a search for a fragment's layers with the learned potential PET-MAD (120 atoms): 4,148 s on 16 vCPUs (AMD EPYC).", "anneals by molecular dynamics, and relaxations with a learned potential, and not DFT (115 atoms): 154 s on one shared H100.", "relaxations with a learned potential, and not DFT, 2 runs (115 to 118 atoms): 2 to 31 s each on one shared H100.", "rev-vdW-DF2 relaxation of a slab in our DFT code, 8 runs (115 to 118 atoms): 91 to 216 s each on 16 vCPUs (AMD EPYC, Intel Xeon).", "rev-vdW-DF2 single point on a slab in our DFT code, with a search for lower electronic states, 4 runs (115 to 118 atoms): 46 to 982 s each on 16 vCPUs (AMD EPYC, Intel Xeon).", "a search for a fragment's poses with the learned potential PET-MAD (118 atoms): 891 s on 16 vCPUs (AMD EPYC).", "r²SCAN+rVV10 single point on a slab in our DFT code, with a search for lower electronic states, 2 runs (115 to 118 atoms): 137 to 249 s each on 16 vCPUs (AMD EPYC).", "optB88-vdW single point on a slab in our DFT code, with a search for lower electronic states, 2 runs (115 to 118 atoms): 53 to 56 s each on 16 vCPUs (AMD EPYC).", "RPBE single point on a slab in our DFT code, with a search for lower electronic states, 2 runs (115 to 118 atoms): 47 to 49 s each on 16 vCPUs (AMD EPYC).", "rev-vdW-DF2 force constants of an adsorbate by finite differences in our DFT code (118 atoms): 333 s on 16 vCPUs (AMD EPYC)."]}